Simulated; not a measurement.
{"formula": "SrCeCuTe3", "space_group": "Cmcm", "property": "orbital make-up of the electronic states", "method": {"name": "r²SCAN+rVV10, with Löwdin's projections of the states", "program": "our DFT code", "known_error": "In our tests on 61 crystals, our DFT code and VASP agreed within 0.05 eV on a centre and 1 point on a share nine times in ten, but another choice of orbitals often changes a share by 10 to 60% of itself, and typically moves a centre by 0.1 eV, or by 0.3 for an early metal's d and 0.7 for a metal's p."}, "notes": ["Our DFT code projects the states on free atoms' orbitals, made orthogonal by Löwdin's method, and our own script averages over energy, so counts and shares are approximate.", "A shell's centre is the mean energy of the middle 80% of its filled states, over all its element's atoms, and its marks are the means around their 10% and 90% points. Its count includes its share of the bonds, so a formally empty shell has one too.", "Energies are from the valence-band top, and states are counted down to −12 eV, or −17 for Ce 5d, Te 5s and Te 5p. A shell may have gaps between its marks, so its centre is a mean and needn't be a level. Weight in a distant band can pull a mark far out, and the centre too.", "The shares of the highest filled and the lowest empty state are means over any states that are degenerate with them. Those within 0.3 eV can differ, since a flatter band nearby can outweigh that state.", "The rest of the states lies in shells that aren't named, such as most elements' outer s, or in no orbital, as between the atoms. Most metals' empty p shells aren't projected on, so their neighbours' counts and shares take in part of that weight.", "The empty d shell of Sr is projected on for the shares, and not for the counts.", "The d shells of Sr and Ce are wide enough to take in part of the neighbours' states, so their weight in the filled states can be too high.", "These states are calculated without spin–orbit coupling, which would split Ce 4f and Te 5p.", "The remaining notes are on the crystal's structure and ground state.", "r²SCAN leaves the 4f electron of trivalent Ce at the Fermi level, which can make an insulator a metal. A partly filled 4f shell has several states in r²SCAN, and a calculation can end in one that is up to 0.1 eV per atom above the lowest.", "Beside the open 4f shell of trivalent Ce, Eu or Yb, the gap in r²SCAN+rVV10 usually opens at the 4f levels, and was 4 to 8 times too narrow in our tests on five oxides.", "r²SCAN+rVV10 can choose the wrong magnetic order, or give one to a crystal that really has none."], "caution": "The crystal's structure or ground state is in some doubt; see the notes after the results.", "structure": {"cell": {"a": 4.41, "b": 14.416, "c": 11.742}, "sites": [["Sr", "4c", 0, 0.248, 0.25], ["Ce", "4a", 0, 0, 0], ["Cu", "4c", 0, 0.5302, 0.25], ["Te", "4c", 0, 0.9224, 0.25], ["Te", "8f", 0, 0.3553, 0.5751]], "relaxed_in": "r²SCAN+rVV10", "starting_structure": "a calculated one from the Open Quantum Materials Database"}, "values": {"filled_shells": {"Ce 5d": {"electrons_per_atom": 1.9, "centre_eV": null, "lower_mark_eV": null, "upper_mark_eV": -1.3}, "Ce 4f": {"electrons_per_atom": 1.3, "centre_eV": -0.15, "lower_mark_eV": -1.6, "upper_mark_eV": 0.0}, "Cu 3d": {"electrons_per_atom": 9.8, "centre_eV": -2.39, "lower_mark_eV": -3.4, "upper_mark_eV": -1.2}, "Te 5s": {"electrons_per_atom": 1.7, "centre_eV": -11.11, "lower_mark_eV": -11.5, "upper_mark_eV": -9.7}, "Te 5p": {"electrons_per_atom": 4.8, "centre_eV": -2.71, "lower_mark_eV": -4.2, "upper_mark_eV": -1.1}}, "shares_within_0.3_eV_of_the_valence_band_top_percent": {"Ce 4f": 99}, "shares_within_0.3_eV_of_the_conduction_band_bottom_percent": {"Ce 4f": 46, "Ce 5d": 32, "Sr 4d": 13, "Te 5p": 3, "Cu 3d": 1, "the rest": 4}, "shares_of_the_highest_filled_state_percent": {"Ce 4f": 98, "Te 5p": 1}, "shares_of_the_lowest_empty_state_percent": {"Ce 5d": 59, "Sr 4d": 25, "Te 5p": 6, "Cu 3d": 5, "the rest": 6}}, "ground_state": {"method": "r²SCAN+rVV10", "program": "our DFT code", "energy_above_hull_meV_per_atom": 22, "magnetic_order": "antiferromagnetic", "kind_of_order_is_decided_in_this_method": false}, "notes_on_the_results": {"notes": ["Part of Ce 5d lies far down, among the s bands, which pull its lower mark down to −9.7 eV, and can pull its centre too, which comes out at −3.34 eV, so neither is given as a value.", "The remaining notes are on the crystal's structure and ground state.", "The magnetic order is undecided, since the states that were compared may fill their orbitals differently."]}, "run_times": {"this_property": ["Our DFT code, r²SCAN+rVV10 single point with density of states, 2 runs (24 atoms, 48 k-points, 280-point k-mesh for the density of states, spin-polarised): 11 to 16 min each on 16 vCPUs (Intel Xeon).", "Of these, the runs added for the analysis of the shells (methods run: r²SCAN+rVV10) used 2.9 vCPU-hours.", "Of these, the runs added for the analysis of the band edges (methods run: r²SCAN+rVV10) used 4.4 vCPU-hours.", "A calculation may also rest on runs that weren't added for it."]}}